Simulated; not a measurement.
{"material": "amorphous SiO₂/largely crystalline HfO₂ with an oxide layer of 50% Dy and 50% Pa", "family": "dipole layers between amorphous silica and largely crystalline hafnia", "design": {"dopant": "Dy", "codopant": "Pa", "share": 50}, "added_cations_1e14_per_cm2": {"Dy": 3.63, "Pa": 3.63}, "method": "Learned potentials made this structure. NEP89 quenched the two films, and PET-MAD relaxed them, and then, with every mass set to 25 u, melted the middle of the stack at 5000 K, held it at 3200 K for 4.5 ps, cooled it to 1400 K in 9 ps and then to 100 K, and relaxed it. r²SCAN in our DFT code at 500 eV (PAW, Γ point, dipole correction) then relaxed it for up to 12 steps, towards 0.12 eV/Å. Atoms tagged 0 stayed where the potentials put them, and those tagged 2 moved as one body. The undoped stacks' and crystalline oxides' values were calculated beforehand in our DFT code, with the same PAW files. A threshold shift is the vacuum step of a blank, which is the same stack with a layer of HfO₂, less this stack's. The learned potential is poor for open 4f shells, so it melted Y in place of Dy, and only the DFT relaxation tells the two apart. There Dy is trivalent, with its 4f electrons held in the core, so their levels are left out of the gap.", "check_against_measurements": "This method missed its check: for six elements, differences between mean shifts were 0.32 V off, where 0.25 was allowed and predicting no change gives 0.44. That supports a large change's direction, and not its size. The other quantities are unchecked. Measured with Dy alone, in other stacks: about −0.25 V from a 1 nm cap, of which an unknown share reached the interface (Van Elshocht et al., Journal of Vacuum Science and Technology B 27, 209, 2009). No measured shift was compared for Pa.", "limits": "There is no silicon channel, gate metal or fixed charge, and the layer was put at the interface by hand. The potentials have no explicit long-range electrostatics. PET-MAD's energies favour large dipoles more than r²SCAN's do, so it probably exaggerates differences between layers. The slab's free faces can set its gap. The melt's height is fixed by an assumed volume for each oxide, which the added thickness mostly repeats.", "note": "This is one small glass. Its step scatters from glass to glass by 0.6 to 1.2 V, depending on the layer, so only the mean of many is a prediction. A state's shares are as our DFT code divides it among the atoms, and another division would give other shares.", "caution": "Some of these results are doubtful; see the notes after them.", "zero_of_the_shifts": "The blank only adds HfO₂ to HfO₂, which should shift nothing, yet its vacuum step lies 0.26 ± 0.05 V from that of the stack with no layer, for an unknown cause. So the zero of these shifts is unsure by about that much, and those from the blank were mostly more negative than the measured ones. This layer's mean shift is negative from the blank and positive from the stack with no layer, so the calculation doesn't show which way it moves a threshold.", "threshold_shift_of_all_cells_V": {"mean": -0.192, "standard_error": 0.068, "cells": 128, "mean_from_the_stack_with_no_layer": 0.073}, "r2SCAN": {"vacuum_step_hafnia_less_silica_eV": -2.003, "slab_gap_eV": 3.009, "highest_filled_state_shares": {"O": 0.95, "Si": 0.03, "Hf": 0.0, "Pa": 0.0, "Dy": 0.02}, "lowest_empty_state_shares": {"O": 0.1, "Si": 0.0, "Hf": 0.01, "Pa": 0.89, "Dy": 0.0}, "threshold_shift_V": 0.41, "largest_force_left_eV_per_angstrom": 0.089, "dopants": {"Dy": {"effective_coordination_number": 5.59, "oxygen_bond_angstrom": 2.271, "share_of_its_oxygens_on_Si": 0.41, "share_of_its_oxygens_on_Hf": 0.5}, "Pa": {"effective_coordination_number": 6.02, "oxygen_bond_angstrom": 2.23, "share_of_its_oxygens_on_Si": 0.31, "share_of_its_oxygens_on_Hf": 0.62}}, "Si_O_Si_bridges": 42, "oxygens_on_one_Si": 12, "O_O_bonds": 0}, "structure_from_the_learned_potentials": {"cell_angstrom": [10.5, 10.5, 29.0], "elements": "O O O Si O O Si O O Si Si Si O O Si Si O Si O Si O Si Si Si O O Si O Si O O O Si Si O O Si O O Si O O Si O O O O O O O O O O Si O Si Si O O Si O O O O O O O O Si O O O O O O O Hf Hf Hf Hf Hf Hf O Hf O Hf O O O O Hf O Hf O O O Hf O O Hf O O O O O O Hf Hf O O O O Hf Hf O O O O O O O O O O Hf O O O O O Hf Hf Hf Hf O Hf O Hf O O O O O Hf O O O O Pa Dy O O O O O O O Dy Pa O O O Pa Dy O Dy O Pa", "tags": "100100001000001110111101111100100010100001000010111100110001100001110101211222212111111212221122221122111111212121212111212221212211222212121221111111111111111111111111", "positions_angstrom": [[2.907, 8.83, 12.515], [1.394, 6.51, 7.264], [8.62, 4.161, 5.007], [9.617, 5.955, 10.323], [8.257, 10.079, 8.547], [5.277, 7.773, 5.479], [3.845, 8.242, 6.047], [9.301, 0.424, 6.445], [4.745, 8.173, 10.155], [4.896, 7.31, 8.757], [1.675, 0.043, 8.633], [8.517, 4.153, 8.135], [9.757, 8.275, 7.178], [2.667, 0.768, 7.596], [8.175, 9.947, 10.142], [7.122, 2.15, 10.913], [6.161, 2.328, 12.241], [6.628, 7.547, 6.333], [4.586, 5.91, 9.614], [2.57, 10.338, 12.984], [4.083, 2.04, 9.761], [7.381, 7.551, 11.833], [4.367, 3.67, 6.05], [3.113, 7.474, 13.387], [9.706, 10.038, 10.687], [8.633, 6.55, 11.529], [6.16, 1.885, 13.797], [9.119, 10.366, 13.183], [2.022, 5.938, 5.882], [6.277, 7.185, 7.9], [7.475, 8.556, 10.592], [3.202, 4.806, 5.915], [3.911, 0.792, 6.585], [8.727, 9.536, 7.096], [6.47, 2.703, 9.483], [3.847, 7.892, 7.651], [10.243, 9.781, 12.205], [3.892, 2.138, 5.627], [4.679, 3.568, 7.639], [0.535, 7.675, 7.985], [0.061, 2.708, 6.176], [8.565, 2.736, 11.239], [7.195, 4.681, 5.677], [7.486, 8.92, 6.265], [1.434, 8.998, 8.229], [0.747, 5.16, 5.165], [1.025, 0.22, 12.568], [3.81, 9.864, 5.804], [10.382, 7.023, 9.36], [7.184, 0.547, 10.713], [7.502, 8.136, 13.333], [3.491, 0.913, 12.194], [7.202, 4.192, 7.215], [10.064, 4.243, 5.827], [6.026, 6.644, 11.876], [4.62, 6.758, 11.042], [5.148, 2.332, 8.568], [7.341, 6.294, 5.616], [0.371, 0.977, 8.431], [2.933, 1.531, 10.768], [2.271, 0.174, 10.096], [2.702, 7.331, 5.292], [9.688, 4.899, 7.278], [8.979, 2.593, 8.252], [5.714, 4.137, 5.199], [0.134, 5.204, 11.333], [1.835, 2.642, 11.034], [8.574, 5.005, 9.502], [9.943, 1.676, 7.3], [1.77, 7.096, 14.265], [5.21, 1.019, 7.581], [3.469, 6.444, 12.129], [10.01, 0.926, 23.993], [9.995, 5.428, 16.401], [10.022, 9.646, 20.362], [1.26, 3.32, 21.977], [3.013, 4.737, 22.458], [1.26, 2.074, 23.565], [8.266, 7.319, 23.568], [10.013, 5.772, 18.386], [6.512, 4.738, 22.458], [8.136, 3.285, 19.905], [8.616, 1.595, 19.075], [8.337, 8.38, 19.812], [2.679, 10.258, 14.603], [8.273, 9.589, 14.762], [8.307, 9.756, 18.266], [8.272, 8.568, 21.986], [10.021, 4.214, 20.225], [1.262, 5.847, 22.178], [10.013, 9.983, 22.471], [1.264, 8.569, 21.985], [1.434, 3.278, 19.822], [8.259, 4.425, 18.266], [10.016, 8.615, 23.947], [3.012, 8.617, 23.941], [8.262, 2.072, 23.563], [3.01, 3.369, 23.933], [4.889, 10.074, 18.548], [6.584, 5.834, 18.455], [10.011, 3.368, 23.938], [4.761, 0.599, 22.174], [4.895, 4.338, 18.286], [3.178, 9.268, 16.927], [6.618, 9.737, 20.364], [10.098, 7.113, 19.986], [4.796, 8.416, 19.765], [4.712, 3.282, 19.947], [4.763, 5.851, 22.17], [0.987, 9.8, 18.119], [6.509, 3.368, 23.929], [8.161, 5.702, 14.291], [3.01, 9.985, 22.467], [6.754, 0.507, 18.707], [3.016, 6.174, 23.986], [6.53, 4.606, 20.296], [8.264, 0.595, 22.179], [6.5, 5.252, 16.419], [6.516, 8.907, 15.812], [6.174, 1.306, 16.956], [3.011, 0.929, 23.989], [1.312, 4.626, 18.368], [1.259, 0.597, 22.18], [4.759, 3.325, 21.974], [6.511, 9.986, 22.466], [4.968, 7.12, 17.998], [6.513, 6.175, 23.985], [6.488, 7.288, 19.988], [8.267, 3.319, 21.977], [8.264, 5.848, 22.174], [9.881, 0.706, 17.765], [2.755, 0.414, 18.448], [4.76, 2.074, 23.559], [4.765, 7.321, 23.564], [10.012, 6.173, 23.99], [10.013, 4.734, 22.462], [4.336, 7.593, 14.425], [1.263, 7.32, 23.569], [3.04, 4.514, 20.348], [6.514, 8.617, 23.938], [2.87, 9.741, 20.225], [4.763, 8.573, 21.982], [6.509, 0.928, 23.987], [1.134, 8.451, 19.76], [8.286, 6.974, 18.234], [6.323, 2.083, 19.89], [4.703, 1.865, 14.549], [2.993, 7.264, 19.664], [4.707, 10.347, 15.876], [6.3, 6.902, 14.923], [9.814, 10.242, 15.99], [1.062, 7.231, 17.796], [0.032, 8.206, 12.401], [9.674, 7.926, 14.98], [9.406, 2.355, 16.571], [10.259, 4.192, 13.899], [6.726, 0.428, 14.228], [5.016, 3.308, 16.235], [3.051, 5.996, 17.868], [3.423, 4.988, 16.23], [6.887, 3.068, 14.692], [3.568, 1.446, 16.921], [10.154, 6.408, 13.57], [1.105, 8.798, 15.972], [3.21, 2.009, 19.713], [0.008, 3.083, 11.96], [0.977, 1.719, 18.635], [8.656, 4.034, 15.644]]}, "structure_after_r2SCAN": {"cell_angstrom": [10.5, 10.5, 29.0], "elements": "O O O Si O O Si O O Si Si Si O O Si Si O Si O Si O Si Si Si O O Si O Si O O O Si Si O O Si O O Si O O Si O O O O O O O O O O Si O Si Si O O Si O O O O O O O O Si O O O O O O O Hf Hf Hf Hf Hf Hf O Hf O Hf O O O O Hf O Hf O O O Hf O O Hf O O O O O O Hf Hf O O O O Hf Hf O O O O O O O O O O Hf O O O O O Hf Hf Hf Hf O Hf O Hf O O O O O Hf O O O O Pa Dy O O O O O O O Dy Pa O O O Pa Dy O Dy O Pa", "tags": "100100001000001110111101111100100010100001000010111100110001100001110101211222212111111212221122221122111111212121212111212221212211222212121221111111111111111111111111", "positions_angstrom": [[2.931, 8.881, 12.42], [1.394, 6.51, 7.264], [8.62, 4.161, 5.007], [9.639, 5.956, 10.314], [8.257, 10.079, 8.547], [5.277, 7.773, 5.479], [3.845, 8.242, 6.047], [9.301, 0.424, 6.445], [4.768, 8.182, 10.156], [4.896, 7.31, 8.757], [1.675, 0.043, 8.633], [8.517, 4.153, 8.135], [9.757, 8.275, 7.178], [2.667, 0.768, 7.596], [8.199, 9.962, 10.129], [7.164, 2.172, 10.849], [6.169, 2.39, 12.138], [6.628, 7.547, 6.333], [4.621, 5.909, 9.628], [2.604, 10.388, 12.903], [4.096, 2.076, 9.756], [7.435, 7.583, 11.804], [4.367, 3.67, 6.05], [3.163, 7.561, 13.34], [9.743, 10.05, 10.639], [8.69, 6.586, 11.529], [6.212, 1.953, 13.682], [9.155, 10.46, 13.11], [2.022, 5.938, 5.882], [6.277, 7.185, 7.9], [7.501, 8.566, 10.556], [3.202, 4.806, 5.915], [3.911, 0.792, 6.585], [8.727, 9.536, 7.096], [6.5, 2.701, 9.433], [3.847, 7.892, 7.651], [10.279, 9.834, 12.153], [3.892, 2.138, 5.627], [4.679, 3.568, 7.639], [0.535, 7.675, 7.985], [0.061, 2.708, 6.176], [8.601, 2.758, 11.203], [7.195, 4.681, 5.677], [7.486, 8.92, 6.265], [1.434, 8.998, 8.229], [0.747, 5.16, 5.165], [1.057, 0.273, 12.526], [3.81, 9.864, 5.804], [10.402, 7.023, 9.362], [7.222, 0.563, 10.719], [7.572, 8.224, 13.278], [3.534, 0.964, 12.148], [7.202, 4.192, 7.215], [10.064, 4.243, 5.827], [6.078, 6.678, 11.89], [4.674, 6.771, 11.04], [5.148, 2.332, 8.568], [7.341, 6.294, 5.616], [0.371, 0.977, 8.431], [2.938, 1.569, 10.737], [2.282, 0.198, 10.091], [2.702, 7.331, 5.292], [9.688, 4.899, 7.278], [8.979, 2.593, 8.252], [5.714, 4.137, 5.199], [0.15, 5.213, 11.336], [1.849, 2.681, 11.013], [8.58, 5.014, 9.505], [9.943, 1.676, 7.3], [1.824, 7.195, 14.215], [5.21, 1.019, 7.581], [3.534, 6.473, 12.147], [10.167, 1.05, 23.769], [10.072, 5.589, 16.147], [10.174, 9.774, 20.146], [1.418, 3.443, 21.753], [3.17, 4.86, 22.234], [1.418, 2.198, 23.341], [8.423, 7.442, 23.344], [10.17, 5.911, 18.127], [6.67, 4.861, 22.233], [8.299, 3.407, 19.686], [8.776, 1.694, 18.925], [8.488, 8.506, 19.593], [2.741, 10.316, 14.516], [8.372, 9.673, 14.714], [8.451, 9.869, 18.038], [8.429, 8.692, 21.761], [10.173, 4.337, 20.02], [1.419, 5.971, 21.954], [10.17, 10.106, 22.247], [1.421, 8.692, 21.76], [1.569, 3.403, 19.615], [8.427, 4.529, 18.032], [10.174, 8.739, 23.723], [3.169, 8.74, 23.717], [8.419, 2.195, 23.339], [3.167, 3.493, 23.709], [5.066, 10.186, 18.324], [6.737, 5.946, 18.279], [10.168, 3.491, 23.714], [4.918, 0.722, 21.95], [4.998, 4.472, 18.1], [3.304, 9.456, 16.807], [6.775, 9.862, 20.146], [10.246, 7.236, 19.754], [4.952, 8.542, 19.541], [4.854, 3.379, 19.738], [4.921, 5.975, 21.946], [1.116, 9.908, 17.943], [6.667, 3.492, 23.705], [8.232, 5.814, 14.181], [3.167, 10.109, 22.243], [6.908, 0.633, 18.5], [3.174, 6.298, 23.762], [6.688, 4.729, 20.075], [8.421, 0.718, 21.954], [6.639, 5.319, 16.26], [6.612, 8.995, 15.736], [6.317, 1.417, 16.762], [3.169, 1.052, 23.765], [1.44, 4.73, 18.141], [1.417, 0.72, 21.956], [4.916, 3.448, 21.75], [6.668, 10.109, 22.242], [5.106, 7.204, 17.832], [6.671, 6.298, 23.761], [6.646, 7.411, 19.791], [8.425, 3.443, 21.752], [8.422, 5.971, 21.95], [10.027, 0.822, 17.59], [2.881, 0.548, 18.276], [4.917, 2.198, 23.335], [4.922, 7.444, 23.34], [10.17, 6.296, 23.766], [10.17, 4.858, 22.238], [4.4, 7.778, 14.351], [1.421, 7.443, 23.345], [3.181, 4.654, 20.1], [6.672, 8.74, 23.714], [3.035, 9.876, 20.021], [4.92, 8.697, 21.758], [6.666, 1.052, 23.763], [1.289, 8.556, 19.553], [8.422, 7.086, 18.032], [6.473, 2.223, 19.655], [4.751, 1.9, 14.426], [3.142, 7.408, 19.489], [4.832, 10.466, 15.728], [6.356, 7.018, 14.821], [9.99, 10.361, 15.825], [1.252, 7.319, 17.603], [0.07, 8.264, 12.382], [9.726, 8.041, 14.917], [9.498, 2.424, 16.406], [10.215, 4.218, 13.873], [6.778, 0.501, 14.14], [5.06, 3.429, 16.051], [3.204, 6.064, 17.749], [3.577, 5.14, 16.043], [6.911, 3.166, 14.555], [3.748, 1.611, 16.808], [10.18, 6.488, 13.567], [1.246, 8.936, 15.815], [3.34, 2.134, 19.56], [0.031, 3.116, 11.957], [1.132, 1.849, 18.427], [8.693, 4.107, 15.522]]}, "notes_on_the_results": {"known_limit": "Where our DFT code holds a lanthanide's 4f shell in the core, it uses pslibrary's PAW files with an added f projector. That projector was set by agreement with VASP, so a repeat in VASP isn't wholly independent. "}, "run_times": ["melt and quench of 2 cells with the learned potential PET-MAD, 64 runs (168 atoms): 2,068 to 5,717 s each on 4 vCPUs (AMD EPYC, Intel Xeon).", "r²SCAN relaxation in our DFT code, 128 runs (168 atoms): 324 to 1,745 s each on 16 vCPUs (AMD EPYC, Intel Xeon).", "HSE06 single point in our DFT code, 4 runs (168 atoms): 558 to 1,203 s each on 16 vCPUs (AMD EPYC, Intel Xeon)."]}